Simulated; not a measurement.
{"formula": "YScO3", "space_group": "Pnma", "property": "effective masses", "method": {"name": "r²SCAN without spin–orbit coupling or phonons, as the bare bands' conductivity masses, averaged over each edge's carriers at 300 K", "program": "The DFT code and BoltzTraP2 26.3.1", "known_error": "In our tests against HSE06 with spin–orbit coupling, r²SCAN's mean masses were 8% off for the electrons of 12 semiconductors and 13% off for the holes of nine, which were mostly too light."}, "notes": ["A carrier's mass is the harmonic mean over directions.", "The distance to the next band is the least at one k-point, among the states within 0.1 eV of the edge.", "The remaining notes are on the crystal's structure and ground state.", "The gap in r²SCAN is typically 20 to 30% too narrow, by our tests."], "values": {"electron_mass_mₑ": 2.9, "electron_masses_by_direction_mₑ": {"along b": 1.8, "along a": 3.5, "along c": 5.0}, "electron_density_of_states_mass_mₑ": 4.2, "effective_density_of_conduction_states_at_300_K_per_cm3": 2.2e+20, "conduction_bottom_at": "Γ", "distance_to_the_next_conduction_band_eV": 0.0, "hole_mass_mₑ": 1.4, "hole_masses_by_direction_mₑ": {"along b": 0.62, "along c": 4.0, "along a": 4.5}, "hole_density_of_states_mass_mₑ": 1.9, "effective_density_of_valence_states_at_300_K_per_cm3": 6.7e+19, "valence_top_at": "Γ", "distance_to_the_next_valence_band_eV": 0.07}, "structure": {"cell": {"a": 5.712, "b": 7.912, "c": 5.42}, "sites": [["Y", "4c", 0.0631, 0.25, 0.4801], ["Sc", "4a", 0, 0, 0], ["O", "4c", 0.4433, 0.25, 0.6294], ["O", "8d", 0.194, 0.5678, 0.6912]], "relaxed_in": "r²SCAN", "starting_structure": "a calculated one from the Materials Project"}, "ground_state": {"method": "r²SCAN", "program": "dft", "energy_above_hull_meV_per_atom": 15, "magnetic_order": "none"}, "run_times": {"this_property": ["r²SCAN single point with band energies, 5 runs (20 atoms, 36 k-points): from 9 s (bands at 50 k-points) to 36 s (bands at 320 k-points) on 16 vCPUs, summing to 1.8 min.", "r²SCAN single point with band energies, 2 runs (20 atoms, 36 k-points): 8 s (bands at 1 k-point) and 14 s (bands at 31 k-points) on 4 vCPUs (AMD EPYC).", "BoltzTraP2, band interpolation and Boltzmann transport (20 atoms, 12 bands, 575 irreducible k-points): 21 s on 4 vCPUs (AMD EPYC).", "Together these used 32 vCPU-minutes."]}}